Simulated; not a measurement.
{"title": "Pd dissolved in NbAl₃", "series": ["Guests in NbAl₃, on the Al site", "Guests in NbAl₃, on the Nb site", "Pd in intermetallic compounds, on a host atom's site"], "method": "Plane-wave PAW DFT in our DFT code, in a neutral periodic cell of the ideal crystal, of fixed size, at 0 K, with no zero-point energy or spin–orbit coupling. The learned potential PET-OMat-S 1.0 proposed starting structures, and gives none of the values. r²SCAN relaxed them with quicker settings: a 2×2×2 k-mesh, a smearing of 0.2 eV, coarser grids, larger cores for a host's late metals, and plane waves that fade out around 390 eV. r²SCAN's energies are single points at those structures, on a 6×6×5 mesh (interpolated from a coarser one) with that cutoff at 390 eV and a search for lower electronic and magnetic states, and are extrapolated from a smearing of 0.1 eV to none. PBEsol, RPBE and optB86b-vdW gave single points on the coarse mesh, with spin only where r²SCAN has moments and with those structures stretched to each one's own lattice, and take r²SCAN's correction for the mesh.", "definitions": "A solution energy is that of putting one guest atom in the crystal, and is positive where that costs energy. The guest comes from face-centred cubic Pd. A removed host atom goes to a reservoir at either of two limits. Each is where the host meets that pure element (body-centred cubic Nb; face-centred cubic Al) or, if that comes first, where the other element's vacancies cost nothing. Each method has its own limits, which are named as in r²SCAN. These are outer bounds, which ignore antisites, the host's other compounds and any that the guest would form. A relaxation volume is by how much the defect would swell the crystal at a fixed shape (which the bulk modulus also assumes), from the cell's pressure. The strain energy is roughly what that swelling would take off the solution energy, and hasn't been taken off. A route's highest saddle includes the making of any vacancy, and so is its activation energy in equilibrium, along its easiest direction. Routes and sites that aren't listed aren't compared, and may be lower.", "known_errors": "These solution energies haven't been checked against measurements. In compounds, activation energies were on average 51% off the measured ones, and 9 of 10 were too high. That misses our mark for the values. In tests, a final mesh 1.6 times as dense moved 9 solution energies by 0.03 eV on average (0.9% of their size, and 0.06 eV at most). Cells of twice the size moved 15 solution energies by 0.05 eV on average (1.4% of their size, and 0.19 eV at most). VASP in our DFT code's place moved 9 solution energies by 0.01 eV on average (0.3% of their size, and 0.03 eV at most).", "host": {"name": "NbAl₃", "structure": "TiAl₃ type", "space_group": "I4/mmm (139)", "r²SCAN lattice constants, Å": [3.835, 3.835, 8.579], "r²SCAN bulk modulus, GPa": 136, "supercell": "108 sites, at least 11.5 Å from their images", "formation energy, eV per atom": {"r²SCAN": -0.48, "PBEsol": -0.42, "RPBE": -0.42, "optB86b-vdW": -0.42}, "r²SCAN mean Bader charges, e": {"Nb": -0.58, "Al": 0.19}, "r²SCAN chemical potentials, in eV from the pure elements'": {"Nb-rich": {"Nb": 0.0, "Al": -0.64}, "Al-rich": {"Nb": -1.93, "Al": 0.0}}}, "sites": {"on the Nb site": {"solution energy, eV": {"against pure Nb": {"r²SCAN": 0.8, "PBEsol": 0.49, "RPBE": 0.51, "optB86b-vdW": 0.54}, "Nb-rich": {"r²SCAN": 0.8, "PBEsol": 0.49, "RPBE": 0.51, "optB86b-vdW": 0.54}, "Al-rich": {"r²SCAN": -1.13, "PBEsol": -1.21, "RPBE": -1.16, "optB86b-vdW": -1.14}}, "agreement": "r²SCAN, PBEsol, RPBE and optB86b-vdW put its value against pure Nb from 0.49 to 0.80 eV, a spread of 39% of r²SCAN's value.", "in r²SCAN": {"guest's nearest atoms' distances, Å": {"Al": [2.64, 2.66, 2.67, 2.69, 2.88, 2.88, 2.88, 2.88, 2.91, 2.91, 2.92, 2.92]}, "guest's Bader charge, e": -1.77, "guest's Bader volume, Å³": 23.7, "guest's moment, μB": 0.0, "relaxation volume, Å³": -1.5, "those distances in the perfect crystal, Å": {"Al": [2.71, 2.71, 2.71, 2.71, 2.88, 2.88, 2.88, 2.88, 2.88, 2.88, 2.88, 2.88]}, "guest's distance from the site, Å": 0.04, "largest move of a host atom, Å": 0.06, "strain energy of the fixed cell, eV": 0.0, "atoms around the guest (x y z from it, Å)": "Al -1.87 -1.86 0.00; Al 1.91 -1.85 0.00; Al -1.86 1.92 0.00; Al 1.90 1.91 0.00; Al 0.02 -1.92 2.15; Al 0.02 -1.92 -2.15; Al -1.92 0.03 2.15; Al -1.92 0.03 -2.15; Al 1.97 0.03 2.15; Al 1.97 0.03 -2.15; Al 0.02 1.98 2.14; Al 0.02 1.98 -2.15"}}, "on the Al site": {"solution energy, eV": {"against pure Al": {"r²SCAN": -0.01, "PBEsol": -0.27, "RPBE": -0.24, "optB86b-vdW": -0.22}, "Nb-rich": {"r²SCAN": -0.65, "PBEsol": -0.84, "RPBE": -0.8, "optB86b-vdW": -0.78}, "Al-rich": {"r²SCAN": -0.01, "PBEsol": -0.27, "RPBE": -0.24, "optB86b-vdW": -0.22}}, "agreement": "r²SCAN, PBEsol, RPBE and optB86b-vdW put its value against pure Al from -0.27 to -0.01 eV.", "in r²SCAN": {"guest's nearest atoms' distances, Å": {"Al": [2.64, 2.64, 2.64, 2.64, 2.75, 2.75, 2.75, 2.75], "Nb": [2.96, 2.96, 2.96, 2.96]}, "guest's Bader charge, e": -2.14, "guest's Bader volume, Å³": 23.1, "guest's moment, μB": 0.0, "relaxation volume, Å³": 1.5, "those distances in the perfect crystal, Å": {"Al": [2.71, 2.71, 2.71, 2.71, 2.88, 2.88, 2.88, 2.88], "Nb": [2.88, 2.88, 2.88, 2.88]}, "guest's distance from the site, Å": 0.0, "largest move of a host atom, Å": 0.13, "strain energy of the fixed cell, eV": 0.0, "atoms around the guest (x y z from it, Å)": "Al 1.87 1.86 0.00; Al -1.87 1.86 0.00; Al 1.86 -1.87 0.00; Al -1.87 -1.87 0.00; Al 0.00 1.85 -2.03; Al 1.85 0.00 2.03; Al -1.85 0.00 2.03; Al 0.00 -1.85 -2.03; Nb 0.00 1.98 2.20; Nb 0.00 -1.98 2.20; Nb 1.98 0.00 -2.20; Nb -1.98 0.00 -2.20", "each Wyckoff site's energy over the lowest, with the quicker settings, eV": [["2b", 0.88], ["4d", 0.0]]}}}, "compared": {"Nb-rich": {"lowest of these sites": {"r²SCAN": "Al site", "PBEsol": "Al site", "RPBE": "Al site", "optB86b-vdW": "Al site"}, "each route's highest saddle over the guest on its lowest site, eV": {"by Al vacancies": {"r²SCAN": 3.96, "PBEsol": 3.92, "RPBE": 3.53, "optB86b-vdW": 3.72}}}, "Al-rich": {"lowest of these sites": {"r²SCAN": "Nb site", "PBEsol": "Nb site", "RPBE": "Nb site", "optB86b-vdW": "Nb site"}, "each route's highest saddle over the guest on its lowest site, eV": {"by Al vacancies": {"r²SCAN": 5.72, "PBEsol": 5.42, "RPBE": 5.02, "optB86b-vdW": 5.2}}}}, "run_times": ["r²SCAN relaxation of the perfect supercell, in our DFT code (108 atoms): 38 s on 16 vCPUs (AMD EPYC).", "r²SCAN single points at the full cutoff, on the fine mesh with a search for lower electronic states, and on the coarse mesh, in our DFT code, 3 runs (108 atoms): 27 to 30 s each on one H100.", "single points in PBEsol, RPBE, optB86b-vdW, in our DFT code, 3 runs (108 atoms): 10 to 13 s each on one H100.", "relaxations of a reference crystal or molecule in each functional, in our DFT code, 8 runs (1 to 4 atoms): 5 to 50 s each on 8 vCPUs (AMD EPYC, Intel Xeon).", "a search for single sites' forms with the learned potential PET-OMat-S 1.0, which only proposes structures, 2 runs (108 atoms): 56 to 90 s each on 4 vCPUs (AMD EPYC).", "r²SCAN relaxations of one site, in our DFT code, 2 runs (108 atoms): 60 to 320 s each on 8 vCPUs (AMD EPYC 9755, Intel Xeon 6975P-C)."]}